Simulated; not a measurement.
{"step": "MoO2(NH2)Cl* → MoO2(NH)Cl* + H*", "face": "β-Mo₂N(001)", "about": "Part of a network of reactions for the thermal atomic layer deposition of Mo2N on itself. The slab was cut from the crystal at rev-vdW-DF2's lattice (a = 4.244, c = 7.987 Å), and is 10.3 Å thick, with its lowest 67% of atoms held and Mo and N outermost. In rev-vdW-DF2 it had the lowest surface energy of 12 endings with the film's own formula, of 8 low-index faces that aren't polar, each in its smallest cell. In rev-vdW-DF2's tests of this slab with Cl, CO and an adatom, a finer k-mesh than the energies' moved an energy of adsorption by up to 0.03 eV (1.3%), a wider cell (where the site was the same) by 0.01 eV (0.4%), and more held layers by 0.01 eV (0.6%), where the percentages are of those energies' mean size. In rev-vdW-DF2 3.5% of the bulk crystal's phonon modes are imaginary, down to 125i cm⁻¹, so it may distort, though this slab didn't. By that functional's static energies this ending would take up more N wherever the film is stable, so a lone fragment here binds to a face that would probably be partly covered. Vibrations are taken on a rigid slab, so by the reduced mass the stretch of a bond to one of its N, other than H's, can be a quarter or more too low. The film is taken to be this form of the crystal, though it may grow in another, or be amorphous.", "method": "Plane-wave PAW DFT in our DFT code. rev-vdW-DF2 made the structures and vibrations, from starts that learned potentials proposed, and r²SCAN+rVV10, optB88-vdW and RPBE are single points on those structures. optB88-vdW is close kin to rev-vdW-DF2, so their agreement shows little, and RPBE has no dispersion, so it binds large fragments too weakly. A star marks what is adsorbed. Each fragment is alone in its cell on a clean face, where a film that grows is crowded and rough. Energies are electronic, with no zero-point energy unless they say so. The slab is Mo72N36, with its lowest 72 atoms held, in a cell of 1.08 nm² by 25 Å, with a dipole correction. Its k-mesh is 2×2 shifted for structures and 3×3 shifted for energies, which are extrapolated from a Gaussian smearing of 0.2 eV. Each energy had a search for lower electronic states. rev-vdW-DF2's also tested for a magnet, and the other methods have spin only where it found one. Wavenumbers are with the slab held still, so by the reduced mass the stretch of a bond to one of its atoms is too low, by up to about half where that atom is much the lighter. Reactants and products are each at their lowest found, and apart, from runs that aren't among those timed here. Atoms count as bonded within 1.22 times the sum of their covalent radii plus 0.1 Å, and hollows of different stacking aren't told apart.", "search": "The learned potential PET-MAD began 18 scans and 40 guesses with the bonds half made, and refined the lowest, which it also tried at 24 other places. Another learned potential climbed from 32 copies of the lowest tops. DFT tried 2 of the lowest paths, and a lower one may exist. Moves between sites and conformers are taken to be faster than the step. One calculator jumped between all these structures, which is the likely cause of any warning on its trajectory's energy.", "known_errors": ["Against 15 barriers of small molecules on Ru, Rh, Ir and NiAl, derived from measurements (three are those of functionals that match molecular beams, one of them RPBE), the mean absolute error was 0.41 eV (46% of the mean size) in rev-vdW-DF2, 0.50 (55%) in r²SCAN+rVV10, 0.35 (39%) in optB88-vdW and 0.16 (18%) in RPBE. On average rev-vdW-DF2 put the 7 from the gas 0.56 eV (77%) too low, the 5 splittings on the surface 0.29 eV (31%) too low and the 3 recombinations 0.28 eV (22%) too high. In rev-vdW-DF2, 29 differences between them of over 0.2 eV (0.87 on average) were 58% off, and 86% had the right sign. So rev-vdW-DF2 missed our pass mark (0.2 eV and 25%, with differences under 50% off and 85% right in sign). RPBE met it. Trends between faces are barely tested. No measured case had a halogen, a precursor or a large ligand, or was on Mo or a silicide.", "In all 26 whole reactions that were checked against tabulated enthalpies (of metal halides, carbonyls and RuO₄), all four methods put the way from the gaseous precursor to the film too far uphill, by a mean 1.6 to 1.9 eV a molecule (47% to 57% of the mean size). Their spread doesn't show this error, and how it's shared among the steps is unknown.", "A random 162 steps were searched again on PET-MAD alone, about three times as hard and from another seed. In rev-vdW-DF2 its top was over 0.1 eV lower (about 14% of a typical barrier) in 24, and that much higher in 11. Only 10 of the lower ones were converged saddles that lead to the products, and those were at most 0.5 eV lower.", "As a test of the program alone, VASP made r²SCAN+rVV10 single points on the same structures for 1099 steps of smaller fragments without spin. Its barriers differed from our DFT code's by a mean 0.004 eV (0.6% of their mean size), and by at most 0.03."], "outcome": "The top is a saddle that was converged on DFT's forces, with a negative curvature along its mode. DFT relaxations from its two sides gave the structures before and after it. Those could stop at 0.05 eV/Å, so either may be a shelf and no true minimum.", "top_above_the_reactants_eV": {"rev-vdW-DF2": 1.55, "r²SCAN+rVV10": 1.65, "optB88-vdW": 1.58, "RPBE": 1.61, "range": "0.10 eV, 6% of their mean size (0.10 eV without RPBE)"}, "reaction_energy_eV": {"rev-vdW-DF2": 0.46, "r²SCAN+rVV10": 0.48, "optB88-vdW": 0.5, "RPBE": 0.57, "range": "0.11 eV, 22% of their mean size (0.04 eV without RPBE)", "signs": "agree"}, "rates": {"about": "By transition-state theory, at kT/h over the highest in free energy of the top and the two sides, with no tunnelling, diffusion or count of equivalent paths. Where two fragments meet, a constant is per site, and is to be multiplied by both coverages. The adsorbate's atoms vibrate harmonically on a rigid slab, with imaginary modes and those under 50 cm⁻¹ raised to that, which understates the entropy of what is loosely bound.", "°C": [200, 300, 400], "forward": {"rev-vdW-DF2_zero_point_change_to_the_top_eV": -0.21, "rev-vdW-DF2_prefactor_over_the_top_at_300_°C_per_s": "1.0e+13", "log10_rate_constant_per_s": {"rev-vdW-DF2": [-1.3, 1.2, 3.0], "r²SCAN+rVV10": [-2.4, 0.4, 2.3], "optB88-vdW": [-1.7, 0.9, 2.8], "RPBE": [-1.9, 0.7, 2.6], "range": [1.1, 0.8, 0.7], "range_without_RPBE": [1.1, 0.8, 0.7]}}, "backward": {"rev-vdW-DF2_zero_point_change_to_the_top_eV": 0.01, "rev-vdW-DF2_prefactor_over_the_top_at_300_°C_per_s": "8.2e+12", "log10_rate_constant_per_s": {"rev-vdW-DF2": [1.2, 3.2, 4.7], "r²SCAN+rVV10": [0.4, 2.6, 4.2], "optB88-vdW": [1.3, 3.3, 4.8], "RPBE": [1.7, 3.7, 5.1], "range": [1.3, 1.1, 0.9], "range_without_RPBE": [0.9, 0.7, 0.6]}}}, "in_rev-vdW-DF2": {"apart": {"MoO2(NH2)Cl*": "Mo to 4 Mo; Cl to 1 Mo; N to 1 Mo; O to 1 Mo (×2)", "MoO2(NH)Cl*": "Mo to 4 Mo; Cl to 1 Mo; N to 1 Mo; O to 1 Mo (×2)", "H*": "H to 4 Mo"}, "along_the_path": {"before": {"eV_against_the_top_on_the_structures_mesh": -1.55, "parting_N3–H5_Å": 1.02, "bonded": "Mo to 4 Mo; Cl to 1 Mo; N to 1 Mo; O to 1 Mo (×2)"}, "top": {"eV_against_the_top_on_the_structures_mesh": 0.0, "parting_N3–H5_Å": 1.49, "bonded": "Mo to 4 Mo; Cl to 1 Mo; N to 1 Mo; H to 1 Mo; O to 1 Mo (×2)"}, "after": {"eV_against_the_top_on_the_structures_mesh": -1.05, "parting_N3–H5_Å": 2.9, "bonded": "Mo to 4 Mo; Cl to 1 Mo; N to 1 Mo; H to 4 Mo; O to 1 Mo (×2)"}}, "at_the_top": {"bonds_to_the_slab_Å": {"Mo1–Mo(s)": [2.66, 2.8, 2.8, 2.93], "Cl2–Mo(s)": [2.47], "N3–Mo(s)": [2.09], "H5–Mo(s)": [1.9], "O6–Mo(s)": [1.96], "O7–Mo(s)": [1.95]}, "own_bonds_Å": {"Mo1–Cl2": 2.58, "Mo1–N3": 2.02, "N3–H4": 1.02, "Mo1–O6": 1.86, "Mo1–O7": 1.91}, "bader_charge_e": -1.76, "bader_charges_e": {"Mo1": 1.53, "Cl2": -0.59, "N3": -1.11, "H4": 0.36, "H5": -0.05, "O6": -0.95, "O7": -0.96}, "work_function_eV": {"clean": 4.15, "with_it": 4.63}, "d_band_centre_of_the_bonded_atoms_when_clean_eV": -0.3, "largest_move_of_a_slab_atom_Å": 0.21, "wavenumbers_cm-1": "1343i 114 117 143 171 224 237 266 272 314 373 394 469 511 598 627 670 680 997 1320 3387", "structure_Å": "Mo1 0.00 0.00 1.69; Cl2 -1.78 1.78 2.24; N3 1.28 1.54 1.89; H4 1.19 2.40 2.45; H5 2.55 1.95 1.22; O6 1.31 -1.32 1.78; O7 -1.50 -1.18 1.78; Mo(s) 1.33 1.59 -0.19; Mo(s) -1.62 -1.34 -0.16; Mo(s) 1.29 -1.39 -0.18; Mo(s) -1.59 1.58 -0.21"}}, "doubts": ["Some of these results are doubtful; see the notes after them."], "notes_on_the_results": {"doubts": ["MoO2(NH)Cl* had the program's warning on its electronic state: density in vacuum."]}, "run_times": ["a search for a fragment's poses with the learned potential PET-MAD (115 atoms): 855 s on 16 vCPUs (Intel Xeon).", "a search for a step's saddles with the learned potential PET-MAD (115 atoms): 943 s on 16 vCPUs (AMD EPYC).", "rev-vdW-DF2 search for a saddle and its ends in our DFT code, with the learned potential PET-MAD choosing the steps (115 atoms): 1,170 s on 16 vCPUs (AMD EPYC).", "rev-vdW-DF2 relaxation of a slab in our DFT code (108 atoms): 56 s on 16 vCPUs (AMD EPYC).", "rev-vdW-DF2 single point on a slab in our DFT code, with a search for lower electronic states, 3 runs (108 to 115 atoms): 35 to 473 s each on 16 vCPUs (AMD EPYC, Intel Xeon).", "r²SCAN+rVV10 single point on a slab in our DFT code, with a search for lower electronic states, 2 runs (108 to 115 atoms): 295 to 332 s each on 16 vCPUs (Intel Xeon).", "optB88-vdW single point on a slab in our DFT code, with a search for lower electronic states, 2 runs (108 to 115 atoms): 143 to 247 s each on 16 vCPUs (Intel Xeon).", "RPBE single point on a slab in our DFT code, with a search for lower electronic states, 2 runs (108 to 115 atoms): 69 to 180 s each on 16 vCPUs (AMD EPYC, Intel Xeon).", "searches for saddles and their ends with a learned potential, and not DFT (115 atoms): 20 s on one shared H100.", "rev-vdW-DF2 force constants of an adsorbate by finite differences in our DFT code, 2 runs (115 atoms): 433 to 744 s each on 16 vCPUs (AMD EPYC, Intel Xeon)."]}